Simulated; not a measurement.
{"formula": "YVO4", "space_group": "I4_1/a", "property": "electronic permittivity and Born charges", "method": {"name": "HSE06 perturbation theory, with the ions held, on the structure from r²SCAN", "program": "dft", "known_error": "In our tests of HSE06 on 19 crystals without moments, the electronic permittivity was typically 2% from the measured one, and at worst 35% too low."}, "notes": ["The indices and the reflectance, at normal incidence, hold well below the gap and above the vibrations, and the polarisability is by Clausius and Mossotti's relation. A single permittivity is a mean over directions, and the single index and the reflectance follow from the mean electronic permittivity. The principal indices are listed lowest first, and the birefringence is their spread.", "Tensors have x along a and y in the plane of a and b, and a Born tensor is that of the atom at its site's listed position, with a row for each direction of the field.", "The structure's stability wasn't tested in HSE06.", "The remaining notes are on the crystal's structure and ground state.", "A real form can lie above another if it is made at high pressure or temperature. DFT can also misrank two forms, as r²SCAN puts rutile above anatase, and hcp Co above bcc.", "In our tests on thirteen oxides of pentavalent V, the gap in r²SCAN was from 13% narrower than the measured one to 30% wider, and more often wider."], "values": {"electronic_permittivity": 4.28, "refractive_index": 2.07, "principal_refractive_indices": [2.014, 2.097, 2.097], "birefringence": 0.083, "reflectance_below_the_gap": 0.121, "electronic_polarisability_Å3_per_formula_unit": 8.83, "electronic_permittivity_tensor": [[4.4, 0, 0], [0, 4.4, 0], [0, 0, 4.06]], "born_charges_e": [{"site": "Y", "mean": 4.46, "tensor": [[4.58, 0.18, 0], [-0.18, 4.58, 0], [0, 0, 4.21]]}, {"site": "V", "mean": 4.53, "tensor": [[4.72, -0.28, 0], [0.28, 4.72, 0], [0, 0, 4.16]]}, {"site": "O", "mean": -2.25, "tensor": [[-1.86, -0.96, 0.43], [-1.01, -2.79, 0.94], [0.34, 0.98, -2.09]]}]}, "measured": ["Measured on YVO4 (zircon type, I41/amd): refractive index 1.98 (at 589 nm, synthetic).", "Measured on YVO4 (tetragonal, I41/amd): refractive index 2.1 (single crystal, average index).", "Measured on YVO4 (I41/amd): size of the birefringence 0.2268 (single crystal, at 589 nm, positive uniaxial).", "Measured on YVO4 (I41/amd): size of the birefringence 0.2225 (single crystal, at 633 nm, 298 K)."], "structure": {"origin_choice": 2, "cell": {"a": 5.027, "c": 11.205}, "sites": [["Y", "4a", 0, 0.25, 0.125], ["V", "4b", 0, 0.25, 0.625], ["O", "16f", 0.1447, 0.0034, 0.2946]], "relaxed_in": "r²SCAN", "starting_structure": "a calculated one from the Materials Project"}, "ground_state": {"method": "r²SCAN", "program": "dft", "energy_above_hull_meV_per_atom": 23, "magnetic_order": "none"}, "notes_on_the_results": {"notes": ["The remaining notes are on the crystal's structure and ground state.", "The crystal lies 23 meV per atom above another structure of this formula, a measured one (COD 9009764) in space group I4_1/amd."]}, "run_times": {"this_property": ["HSE06 single point (12 atoms, 16 k-points): 7 s on 16 vCPUs (AMD EPYC).", "HSE06 DFPT permittivity and Born charges with their ground state (12 atoms, 16 k-points): 71 s on 16 vCPUs (Intel Xeon).", "Together these used 21 vCPU-minutes."]}}